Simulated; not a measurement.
{"material": "amorphous SiO₂/largely crystalline HfO₂ with an oxide layer of 75% Ba and 25% Ti", "family": "dipole layers between amorphous silica and largely crystalline hafnia", "design": {"dopant": "Ba", "codopant": "Ti", "share": 25}, "added_cations_1e14_per_cm2": {"Ba": 5.44, "Ti": 1.81}, "method": "Learned potentials made this structure. NEP89 quenched the two films, and PET-MAD relaxed them, and then, with every mass set to 25 u, melted the middle of the stack at 5000 K, held it at 3200 K for 4.5 ps, cooled it to 1400 K in 9 ps and then to 100 K, and relaxed it. r²SCAN at 500 eV (PAW, Γ point, dipole correction) then relaxed it for up to 12 steps, towards 0.12 eV/Å. Atoms tagged 0 stayed where the potentials put them, and those tagged 2 moved as one body. The undoped stacks' and crystalline oxides' values were calculated beforehand in the DFT code, with the same PAW files. A threshold shift is the vacuum step of a blank, which is the same stack with a layer of HfO₂, less this stack's.", "check_against_measurements": "This method missed its check: for six elements, differences between mean shifts were 0.32 V off, where 0.25 was allowed and predicting no change gives 0.44. That supports a large change's direction, and not its size. The other quantities are unchecked. No measured shift was compared for Ba. Measured with Ti alone, in other stacks: about +0.25 V for 1 nm of its oxide (Maeng et al., Applied Physics Letters 96, 082905, 2010).", "limits": "There is no silicon channel, gate metal or fixed charge, and the layer was put at the interface by hand. The potentials have no explicit long-range electrostatics. PET-MAD's energies favour large dipoles more than r²SCAN's do, so it probably exaggerates differences between layers. The slab's free faces can set its gap. The melt's height is fixed by an assumed volume for each oxide, which the added thickness mostly repeats.", "note": "This is one small glass. Its step scatters from glass to glass by 0.6 to 1.2 V, depending on the layer, so only the mean of many is a prediction. A state's shares are as the DFT code divides it among the atoms, and another division would give other shares.", "zero_of_the_shifts": "The blank only adds HfO₂ to HfO₂, which should shift nothing, yet its vacuum step lies 0.26 ± 0.05 V from that of the stack with no layer, for an unknown cause. So the zero of these shifts is unsure by about that much, and those from the blank were mostly more negative than the measured ones.", "threshold_shift_of_all_cells_V": {"mean": -1.033, "standard_error": 0.081, "cells": 127, "mean_from_the_stack_with_no_layer": -0.768}, "r2SCAN": {"vacuum_step_hafnia_less_silica_eV": -0.962, "slab_gap_eV": 3.768, "highest_filled_state_shares": {"O": 0.94, "Si": 0.0, "Hf": 0.05, "Ba": 0.01, "Ti": 0.0}, "lowest_empty_state_shares": {"O": 0.23, "Si": 0.01, "Hf": 0.05, "Ba": 0.01, "Ti": 0.71}, "threshold_shift_V": -0.699, "largest_force_left_eV_per_angstrom": 0.064, "dopants": {"Ba": {"effective_coordination_number": 5.4, "oxygen_bond_angstrom": 2.711, "share_of_its_oxygens_on_Si": 0.27, "share_of_its_oxygens_on_Hf": 0.69}, "Ti": {"effective_coordination_number": 3.91, "oxygen_bond_angstrom": 1.817, "share_of_its_oxygens_on_Si": 0.14, "share_of_its_oxygens_on_Hf": 0.57}}, "Si_O_Si_bridges": 45, "oxygens_on_one_Si": 6, "O_O_bonds": 0}, "structure_from_the_learned_potentials": {"cell_angstrom": [10.5, 10.5, 30.0], "elements": "O O O O O O Si O O O O Si O Si O O O O O O Si Si O O O Si O O Si Si O O Si O O O Si Si O O O Si O Si O Si O O O O O Si Si Si O O Si Si O Si O Si O Si O O O Si O O O Si O Hf Hf O O Hf O Hf Hf O O Hf O O Hf O O O O O Hf Hf Hf O O O O O O Hf O Hf O O O Hf O Hf O Hf Hf Hf O O Hf O O O O O O Hf O O O O O O O O Hf O O O Hf Hf O O Hf Hf O O Ba Ti O Ba Ti O O O O Ba Ba O O Ba O O O Ba", "tags": "011100101001001010101011100101000010110010110100011001110010010011011101122211221122222221111111222122221222111221111121211112221121122121222111111111111111111111", "positions_angstrom": [[5.513, 0.102, 5.804], [9.66, 0.53, 10.054], [10.362, 0.424, 15.267], [6.297, 7.376, 10.754], [1.048, 9.253, 6.567], [4.401, 6.578, 8.692], [4.342, 3.587, 9.921], [0.268, 1.223, 5.763], [4.111, 0.395, 12.287], [9.171, 1.807, 7.749], [7.974, 6.078, 5.635], [2.506, 0.541, 12.038], [6.774, 4.021, 6.613], [9.333, 6.546, 8.376], [7.887, 9.43, 11.412], [2.059, 8.61, 8.881], [10.191, 8.573, 11.11], [5.366, 3.629, 8.695], [9.389, 6.394, 9.988], [2.837, 3.448, 9.254], [5.145, 7.69, 9.655], [8.251, 4.642, 6.413], [1.518, 4.291, 11.374], [8.286, 7.032, 12.319], [3.772, 3.566, 13.432], [6.03, 10.327, 8.818], [4.247, 4.987, 6.65], [6.08, 0.236, 10.369], [10.263, 1.562, 8.901], [2.411, 8.399, 10.416], [8.074, 7.434, 7.822], [4.642, 2.486, 6.396], [9.298, 1.867, 6.129], [9.106, 3.44, 5.691], [9.946, 2.528, 13.831], [2.879, 0.58, 6.303], [5.452, 1.131, 11.602], [1.619, 5.814, 11.84], [4.71, 0.629, 8.277], [7.489, 8.835, 5.708], [2.04, 1.7, 11.023], [4.408, 0.924, 6.687], [1.819, 6.917, 10.683], [0.111, 1.075, 13.802], [7.22, 0.104, 7.764], [4.24, 4.932, 12.654], [5.75, 8.758, 8.581], [9.016, 5.047, 7.802], [2.831, 7.26, 6.747], [9.758, 0.158, 12.708], [2.015, 9.597, 11.44], [1.318, 0.357, 6.683], [1.547, 7.996, 7.474], [1.655, 3.093, 10.314], [2.918, 5.984, 12.799], [0.154, 6.227, 12.413], [7.268, 7.373, 6.388], [4.265, 6.544, 7.07], [4.765, 2.358, 10.828], [5.257, 3.793, 7.082], [1.049, 0.831, 8.22], [7.077, 8.124, 12.002], [5.643, 7.14, 6.428], [7.098, 10.354, 6.152], [6.52, 1.57, 12.695], [4.009, 8.33, 10.616], [0.276, 7.023, 7.756], [9.393, 9.997, 11.281], [4.386, 4.8, 11.012], [0.226, 2.938, 9.589], [8.124, 0.929, 5.491], [9.651, 7.075, 11.435], [3.464, 6.834, 19.35], [0.442, 1.816, 24.079], [0.442, 7.07, 24.077], [5.695, 2.969, 24.5], [7.439, 3.174, 19.028], [4.047, 5.827, 17.676], [9.196, 8.22, 24.501], [9.193, 9.655, 22.973], [0.506, 3.049, 20.39], [2.015, 5.815, 17.484], [2.187, 8.218, 24.503], [7.442, 7.072, 24.082], [7.442, 0.566, 22.492], [3.942, 0.566, 22.49], [2.192, 4.404, 22.98], [5.693, 8.22, 24.509], [9.193, 5.778, 24.45], [1.715, 4.878, 14.978], [3.919, 3.152, 18.616], [2.083, 1.645, 20.189], [7.654, 1.714, 20.453], [5.499, 0.009, 18.696], [7.242, 5.13, 20.033], [9.69, 1.497, 20.34], [7.446, 3.292, 22.685], [3.942, 5.817, 22.495], [0.445, 5.809, 22.497], [0.682, 0.561, 18.009], [0.444, 3.283, 22.688], [3.942, 7.068, 24.081], [5.689, 0.528, 24.447], [2.191, 9.653, 22.972], [9.191, 4.286, 20.804], [0.442, 8.533, 22.679], [2.195, 5.776, 24.451], [5.694, 4.409, 22.976], [6.018, 5.199, 18.291], [3.959, 2.769, 20.54], [8.72, 9.051, 16.375], [5.692, 9.657, 22.978], [9.196, 4.407, 22.979], [7.45, 8.483, 20.059], [6.314, 8.675, 18.386], [4.403, 4.186, 16.282], [2.336, 1.748, 18.027], [5.521, 9.282, 20.818], [2.19, 2.965, 24.508], [0.834, 3.339, 18.528], [3.943, 3.291, 22.691], [1.152, 8.046, 15.742], [2.23, 4.149, 20.924], [4.362, 7.569, 20.841], [4.616, 7.09, 16.403], [9.191, 0.526, 24.445], [3.943, 8.54, 22.692], [0.442, 0.559, 22.494], [9.257, 9.28, 20.866], [5.572, 4.154, 20.913], [7.441, 5.818, 22.497], [9.844, 5.754, 16.477], [0.056, 9.43, 16.733], [9.193, 2.968, 24.505], [5.69, 5.778, 24.45], [6.12, 6.829, 20.613], [7.443, 1.822, 24.075], [0.48, 10.159, 20.003], [7.442, 8.54, 22.691], [2.191, 0.523, 24.444], [3.941, 1.818, 24.076], [6.064, 3.242, 17.37], [3.59, 0.231, 18.248], [0.188, 8.705, 18.64], [3.989, 7.973, 14.191], [3.039, 3.668, 15.155], [8.315, 6.747, 19.382], [7.408, 6.915, 16.65], [0.98, 6.219, 16.078], [1.706, 0.821, 13.418], [2.314, 2.296, 16.061], [6.053, 1.234, 17.201], [2.061, 9.283, 20.857], [7.574, 3.963, 13.32], [9.882, 3.072, 16.469], [7.531, 0.089, 19.467], [5.512, 1.494, 20.232], [0.625, 6.503, 19.771], [5.494, 5.613, 13.33], [7.306, 3.554, 15.923], [6.33, 8.585, 13.332], [7.474, 0.153, 14.778]]}, "structure_after_r2SCAN": {"cell_angstrom": [10.5, 10.5, 30.0], "elements": "O O O O O O Si O O O O Si O Si O O O O O O Si Si O O O Si O O Si Si O O Si O O O Si Si O O O Si O Si O Si O O O O O Si Si Si O O Si Si O Si O Si O Si O O O Si O O O Si O Hf Hf O O Hf O Hf Hf O O Hf O O Hf O O O O O Hf Hf Hf O O O O O O Hf O Hf O O O Hf O Hf O Hf Hf Hf O O Hf O O O O O O Hf O O O O O O O O Hf O O O Hf Hf O O Hf Hf O O Ba Ti O Ba Ti O O O O Ba Ba O O Ba O O O Ba", "tags": "011100101001001010101011100101000010110010110100011001110010010011011101122211221122222221111111222122221222111221111121211112221121122121222111111111111111111111", "positions_angstrom": [[5.513, 0.102, 5.804], [9.65, 0.511, 10.009], [10.302, 0.432, 15.131], [6.32, 7.271, 10.704], [1.048, 9.253, 6.567], [4.401, 6.578, 8.692], [4.34, 3.602, 9.914], [0.268, 1.223, 5.763], [4.085, 0.387, 12.253], [9.171, 1.807, 7.749], [7.974, 6.078, 5.635], [2.486, 0.501, 11.964], [6.774, 4.021, 6.613], [9.333, 6.546, 8.376], [7.889, 9.31, 11.184], [2.059, 8.61, 8.881], [10.24, 8.536, 11.034], [5.366, 3.629, 8.695], [9.412, 6.356, 9.979], [2.837, 3.448, 9.254], [5.169, 7.668, 9.644], [8.251, 4.642, 6.413], [1.553, 4.258, 11.394], [8.336, 7.024, 12.303], [3.867, 3.552, 13.23], [6.03, 10.327, 8.818], [4.247, 4.987, 6.65], [6.069, 0.241, 10.361], [10.263, 1.562, 8.901], [2.443, 8.346, 10.398], [8.074, 7.434, 7.822], [4.642, 2.486, 6.396], [9.298, 1.867, 6.129], [9.106, 3.44, 5.691], [9.928, 2.48, 13.581], [2.879, 0.58, 6.303], [5.424, 1.125, 11.582], [1.688, 5.787, 11.843], [4.71, 0.629, 8.277], [7.489, 8.835, 5.708], [2.032, 1.646, 10.934], [4.408, 0.924, 6.687], [1.886, 6.849, 10.643], [0.052, 1.019, 13.647], [7.22, 0.104, 7.764], [4.341, 4.977, 12.58], [5.75, 8.758, 8.581], [9.016, 5.047, 7.802], [2.831, 7.26, 6.747], [9.682, 0.05, 12.627], [2.036, 9.533, 11.422], [1.318, 0.357, 6.683], [1.547, 7.996, 7.474], [1.658, 3.08, 10.307], [2.999, 6.003, 12.79], [0.224, 6.237, 12.4], [7.268, 7.373, 6.388], [4.265, 6.544, 7.07], [4.768, 2.378, 10.825], [5.257, 3.793, 7.082], [1.049, 0.831, 8.22], [7.101, 8.066, 11.922], [5.643, 7.14, 6.428], [7.098, 10.354, 6.152], [6.509, 1.515, 12.663], [4.044, 8.314, 10.613], [0.276, 7.023, 7.756], [9.377, 9.923, 11.178], [4.408, 4.862, 10.933], [0.215, 2.939, 9.599], [8.124, 0.929, 5.491], [9.699, 7.055, 11.418], [3.557, 6.61, 19.024], [0.591, 1.585, 23.686], [0.592, 6.84, 23.684], [5.844, 2.738, 24.107], [7.551, 2.995, 18.641], [4.146, 5.75, 17.288], [9.345, 7.99, 24.109], [9.342, 9.425, 22.58], [0.643, 2.865, 20.009], [2.117, 5.751, 17.057], [2.336, 7.988, 24.11], [7.591, 6.842, 23.689], [7.591, 0.336, 22.099], [4.091, 0.336, 22.097], [2.342, 4.174, 22.587], [5.842, 7.989, 24.116], [9.342, 5.548, 24.057], [1.614, 4.618, 14.676], [4.074, 2.877, 18.244], [2.216, 1.434, 19.825], [7.79, 1.519, 20.075], [5.592, -0.202, 18.381], [7.374, 4.95, 19.632], [9.824, 1.307, 19.972], [7.595, 3.062, 22.292], [4.092, 5.587, 22.102], [0.595, 5.579, 22.104], [0.805, 0.381, 17.691], [0.593, 3.053, 22.295], [4.091, 6.838, 23.688], [5.839, 0.298, 24.054], [2.34, 9.423, 22.579], [9.344, 4.078, 20.405], [0.592, 8.303, 22.286], [2.344, 5.546, 24.058], [5.843, 4.178, 22.583], [6.106, 5.056, 17.916], [4.096, 2.556, 20.177], [8.806, 8.874, 16.074], [5.841, 9.426, 22.585], [9.345, 4.176, 22.586], [7.596, 8.286, 19.652], [6.434, 8.492, 17.997], [4.427, 4.102, 15.983], [2.473, 1.524, 17.669], [5.655, 9.079, 20.423], [2.34, 2.735, 24.115], [1.014, 3.165, 18.157], [4.092, 3.061, 22.298], [1.23, 7.949, 15.322], [2.384, 3.934, 20.538], [4.5, 7.341, 20.475], [4.689, 7.062, 16.072], [9.34, 0.295, 24.053], [4.093, 8.31, 22.3], [0.591, 0.329, 22.101], [9.4, 9.074, 20.479], [5.716, 3.942, 20.524], [7.59, 5.588, 22.105], [9.918, 5.684, 16.175], [0.128, 9.28, 16.405], [9.342, 2.737, 24.112], [5.84, 5.547, 24.057], [6.266, 6.638, 20.232], [7.592, 1.592, 23.682], [0.628, 9.986, 19.646], [7.591, 8.31, 22.298], [2.34, 0.293, 24.051], [4.091, 1.588, 23.683], [6.102, 3.082, 17.059], [3.704, -0.031, 17.824], [0.318, 8.528, 18.273], [3.936, 8.218, 14.033], [3.052, 3.54, 14.895], [8.447, 6.552, 18.983], [7.444, 6.777, 16.163], [1.033, 6.109, 15.678], [1.649, 0.766, 13.312], [2.473, 2.064, 15.722], [6.132, 1.061, 16.899], [2.208, 9.068, 20.473], [7.631, 3.826, 13.055], [9.919, 3.019, 16.214], [7.669, -0.097, 19.08], [5.649, 1.282, 19.891], [0.747, 6.343, 19.391], [5.633, 5.599, 13.216], [7.332, 3.364, 15.599], [6.353, 8.596, 13.218], [7.475, 0.142, 14.731]]}, "run_times": ["melt and quench of 2 cells with the learned potential PET-MAD, 64 runs (162 atoms): 2,388 to 5,431 s each on 4 vCPUs (AMD EPYC, Intel Xeon).", "r²SCAN relaxation, 127 runs (162 atoms): 102 to 823 s each on 16 vCPUs (AMD EPYC, Intel Xeon).", "HSE06 single point, 4 runs (162 atoms): 502 to 1,070 s each on 16 vCPUs (AMD EPYC, Intel Xeon)."]}